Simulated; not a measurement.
{"formula": "TiOs3Be8", "space_group": "P3m1", "property": "plasma frequency and Fermi velocity", "method": {"name": "r²SCAN", "program": "The DFT code and BoltzTraP2 26.3.1", "known_error": "In our tests on 28 metals, its plasma frequencies missed the measured ones by 13% in the median and were mostly too high, most of all in the magnets Fe and FeSn, at 1.7 and 2.6 times the measured."}, "notes": ["BoltzTraP2 interpolated the bands from 211 irreducible k-points. The sums over the Fermi surface are at 300 K, without spin–orbit coupling. The plasma frequency is Drude's, unscreened. All electrons are taken to have one mean free path λ, which isn't calculated. Correlations that make electrons heavier are left out."], "structure": {"cell": {"a": 4.346, "c": 7.127}, "sites": [["Ti", "1a", 0, 0, 0], ["Os", "1a", 0, 0, 0.3651], ["Os", "1b", "1/3", "2/3", 0.4978], ["Os", "1b", "1/3", "2/3", 0.8769], ["Be", "1c", "2/3", "1/3", 0.4348], ["Be", "1c", "2/3", "1/3", 0.9306], ["Be", "3d", 0.496, 0.504, 0.1913], ["Be", "3d", 0.8348, 0.1652, 0.679]], "relaxed_in": "r²SCAN", "starting_structure": "a calculated one from the Alexandria database"}, "values": {"plasma_frequency_eV": 3.73, "rms_fermi_velocity_1e5_m_per_s": 3.76, "resistivity_times_mean_free_path_1e-16_ohm_m2": 14.1, "lowest_plasma_frequency_eV": 2.91, "highest_plasma_frequency_eV": 4.08, "resistivity_times_mean_free_path_along_best_axis_1e-16_ohm_m2": 11.9, "resistivity_times_mean_free_path_along_worst_axis_1e-16_ohm_m2": 22.2}, "ground_state": {"method": "r²SCAN", "program": "dft", "energy_above_hull_meV_per_atom": 17, "magnetic_order": "none"}, "notes_on_the_results": {"notes": ["The plasma frequency is 4.08 eV in the ab plane and 2.91 along c, with a root mean square of 3.73. On their own k-mesh, these sums have 0.37 states per eV and atom at the Fermi level.", "The resistivity times λ is 11.9 × 10⁻¹⁶ Ω m² in the ab plane and 22.2 along c, with a harmonic mean of 14.1."]}, "run_times": {"this_property": ["r²SCAN single point with band energies (12 atoms, 450 k-points, bands at 82 k-points): 20 s on 4 vCPUs (Intel Xeon).", "r²SCAN single point with band energies, 2 runs (12 atoms, 450 k-points): 12 s (bands at 211 k-points) and 15 s (bands at 320 k-points) on 16 vCPUs (Intel Xeon).", "BoltzTraP2, band interpolation and Boltzmann transport, 2 runs (12 atoms, 4 bands): 4 s (82 irreducible k-points) and 5 s (211 irreducible k-points) on 4 vCPUs (Intel Xeon).", "Together these used 9.1 vCPU-minutes."]}}